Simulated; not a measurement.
{"formula": "C12H8CoN4O2", "space_group": "P2_1/c", "property": "effective masses", "method": {"name": "r²SCAN+rVV10 without spin–orbit coupling or phonons, as the bare bands' conductivity masses, averaged over each edge's carriers at 300 K", "program": "The DFT code and BoltzTraP2 26.3.1", "known_error": "We have no test on magnets or on bands as narrow as its electrons' and holes', whose masses depend strongly on the functional, and whose real carriers often hop as small polarons."}, "notes": ["A carrier's mass is the harmonic mean over directions.", "The distance to the next band is the least at one k-point, among the states within 0.1 eV of the edge.", "The moments are held in their order, which a real crystal may have lost at 300 K. Another order, even of nearly the same energy, can halve or double a heavy mass.", "Values are capped at 50 mₑ. A heavier mass is only rough, and the interpolation's noise can make it far too light.", "The remaining notes are on the crystal's structure and ground state.", "Without a U, the gap in r²SCAN+rVV10 of a compound with moments on an open d shell can be several times too narrow.", "r²SCAN+rVV10 can choose the wrong magnetic order, or give one to a crystal that really has none."], "caution": "Some of these results are doubtful; see the notes after them.", "values": {"electron_mass_mₑ": 3.8, "electron_masses_by_direction_mₑ": {"at 2° from [101]": 2.6, "along b": 3.5, "at 22° from a": 8.6}, "electron_density_of_states_mass_mₑ": 3.3, "effective_density_of_conduction_states_at_300_K_per_cm3": 1.5e+20, "distance_to_the_next_conduction_band_of_its_spin_eV": 0.0, "hole_mass_mₑ": 30, "hole_masses_by_direction_mₑ": {"normal to the bc plane": 11, "along c": "over 50", "along b": "over 50"}, "hole_density_of_states_mass_mₑ": 12, "effective_density_of_valence_states_at_300_K_per_cm3": 1.1e+21, "distance_to_the_next_valence_band_of_its_spin_eV": 0.0}, "structure": {"cell": {"a": 4.901, "b": 10.47, "c": 10.762, "beta": 91.13}, "sites": [["Co", "2a", 0, 0, 0], ["C", "4e", 0.0942, 0.2407, 0.1554], ["C", "4e", 0.2255, 0.1748, 0.7353], ["C", "4e", 0.2568, 0.0684, 0.2652], ["C", "4e", 0.386, 0.2222, 0.8329], ["C", "4e", 0.4027, 0.1459, 0.347], ["C", "4e", 0.4551, 0.6347, 0.5855], ["O", "4e", 0.1998, 0.6561, 0.5714], ["N", "4e", 0.1078, 0.1135, 0.1691], ["N", "4e", 0.4132, 0.038, 0.9636], ["H", "4e", 0.0248, 0.7263, 0.9243], ["H", "4e", 0.2064, 0.0727, 0.7219], ["H", "4e", 0.261, 0.5346, 0.7755], ["H", "4e", 0.4725, 0.6045, 0.0791]], "relaxed_in": "r²SCAN+rVV10", "starting_structure": "a measured one from the Crystallography Open Database"}, "ground_state": {"method": "r²SCAN+rVV10", "program": "dft", "energy_above_hull_meV_per_atom": 242, "magnetic_order": "antiferromagnetic"}, "notes_on_the_results": {"notes": ["Holes: 11.4 mₑ normal to the bc plane, 160 along c and 200 along b, with a harmonic mean of 30.4. Their density-of-states mass, with all bands and valleys, is 12.4 mₑ. At the edge's own wavevector, the next band of its spin lies 0.03 eV lower. Among the states within 0.1 eV of the edge, that vertical distance falls to zero.", "The gap of these bands, 1.38 eV, is well under HSE06's, 2.97, but HSE06 can overstate the gaps of such compounds, so either may be the nearer.", "The magnetic cell is twice as large as the crystal's primitive cell. That folds the bands, so the next band can be the same one, brought from another wavevector.", "The remaining notes are on the crystal's structure and ground state.", "Its volume ends 5% smaller than in the measured structure from which it began."]}, "run_times": {"this_property": ["r²SCAN+rVV10 single point with band energies, 5 runs (108 atoms, 36 k-points, spin-polarised): from 1.9 min (bands at 20 k-points) to 12 min (bands at 138 k-points) on 16 vCPUs (AMD EPYC), summing to 38 min.", "BoltzTraP2, band interpolation and Boltzmann transport (108 atoms, 22 bands, 226 irreducible k-points): 4 s on 4 vCPUs (Intel Xeon).", "Together these used 10 vCPU-hours."]}}